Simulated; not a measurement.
{"formula": "KEuPO4", "space_group": "Pnma", "property": "effective masses", "method": {"name": "r²SCAN without spin–orbit coupling or phonons, as the bare bands' conductivity masses, averaged over each edge's carriers at 300 K", "program": "The DFT code and BoltzTraP2 26.3.1", "known_error": "We have no test on magnets or on bands as narrow as its holes', whose masses depend strongly on the functional, and whose real carriers often hop as small polarons."}, "notes": ["A carrier's mass is the harmonic mean over directions.", "The distance to the next band is the least at one k-point, among the states within 0.1 eV of the edge.", "A density-of-states mass is that of one band with both spins which would hold as many carriers.", "Spin–orbit coupling on its heavy atoms can change the masses markedly.", "The moments are held in their order, which a real crystal may have lost at 300 K. Another order, even of nearly the same energy, can halve or double a heavy mass.", "Values are capped at 50 mₑ. A heavier mass is only rough, and the interpolation's noise can make it far too light.", "r²SCAN puts europium's filled 4f states too high, so the holes here may be theirs where a real crystal's aren't.", "The remaining notes are on the crystal's structure and ground state.", "r²SCAN can make the volume of a compound of divalent Eu 5% too small.", "r²SCAN puts europium's filled 4f states too high, so the real gap may be much wider than r²SCAN's.", "r²SCAN can choose the wrong magnetic order, or give one to a crystal that really has none."], "caution": "Some of these results are doubtful; see the notes after them.", "structure": {"cell": {"a": 7.335, "b": 5.539, "c": 9.638}, "sites": [["K", "4c", 0.1564, 0.25, 0.0845], ["Eu", "4c", -0.0024, 0.25, 0.6954], ["P", "4c", 0.2274, 0.25, 0.4167], ["O", "4c", 0.0175, 0.25, 0.4236], ["O", "4c", 0.306, 0.25, 0.5661], ["O", "8d", 0.2078, 0.5212, 0.8393]], "relaxed_in": "r²SCAN", "starting_structure": "a calculated one from the Materials Project"}, "values": {"electron_mass_mₑ": 0.49, "electron_masses_by_direction_mₑ": {"along b": 0.44, "along c": 0.51, "along a": 0.54}, "electron_density_of_states_mass_mₑ": 0.31, "effective_density_of_conduction_states_at_300_K_per_cm3": 4.3e+18, "conduction_bottom_at": "Γ", "distance_to_the_next_conduction_band_of_its_spin_eV": 0.89, "distance_to_the_conduction_bottom_of_the_other_spin_eV": 0.35, "hole_mass_mₑ": "over 50", "hole_masses_by_direction_mₑ": {"along a": "over 50", "along b": "over 50", "along c": "over 50"}, "hole_density_of_states_mass_mₑ": 45, "effective_density_of_valence_states_at_300_K_per_cm3": 7.7e+21, "valence_top_at": "Γ", "distance_to_the_next_valence_band_of_its_spin_eV": 0.0, "distance_to_the_valence_top_of_the_other_spin_eV": "over 3"}, "ground_state": {"method": "r²SCAN", "program": "dft", "energy_above_hull_meV_per_atom": 0, "magnetic_order": "ferromagnetic", "kind_of_order_is_decided_in_this_method": false}, "notes_on_the_results": {"notes": ["Holes, whose edge lies at Γ: 290 mₑ along a, 320 along b and 680 along c, with a harmonic mean of 370. Their density-of-states mass, that of one band with both spins which would hold as many carriers as all their valleys do, is 45.3 mₑ. At the edge's own wavevector, the next band of its spin lies 0.02 eV lower. Among the states within 0.1 eV of the edge, that vertical distance falls to zero. The other spin's edge lies about 4.64 eV lower.", "The gap of these bands, 1.24 eV, is well under HSE06's, 3.39, so their edges may be other states than the real ones, or have other shapes.", "A check of the slopes at some points suggests that the interpolation makes the holes about 9% too heavy.", "The remaining notes are on the crystal's structure and ground state.", "Going by its formulas, the lowest mixture of competing phases holds more trivalent Eu than the crystal does. r²SCAN binds that ion too weakly, and so puts the crystal too low against that mixture.", "The magnetic order is undecided, since the lowest states are too close to rank with confidence.", "The gap depends on the order: in r²SCAN and on the same k-points, another state, with opposed spins and no net moment, has a gap that is 0.17 eV wider."]}, "run_times": {"this_property": ["r²SCAN single point with band energies, 7 runs (28 atoms, 96 k-points, spin-polarised): from 22 s (bands at 1 k-point) to 96 s (bands at 320 k-points) on 16 vCPUs (AMD EPYC), summing to 6.2 min.", "BoltzTraP2, band interpolation and Boltzmann transport (28 atoms, 30 bands, 192 irreducible k-points): 16 s on 4 vCPUs (AMD EPYC).", "Together these used 1.7 vCPU-hours."]}}